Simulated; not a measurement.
{"material": "amorphous SiO₂/largely crystalline HfO₂ with an oxide layer of 50% P and 50% W", "family": "dipole layers between amorphous silica and largely crystalline hafnia", "design": {"dopant": "W", "codopant": "P", "share": 50}, "added_cations_1e14_per_cm2": {"P": 3.63, "W": 3.63}, "method": "Learned potentials made this structure. NEP89 quenched the two films, and PET-MAD relaxed them, and then, with every mass set to 25 u, melted the middle of the stack at 5000 K, held it at 3200 K for 4.5 ps, cooled it to 1400 K in 9 ps and then to 100 K, and relaxed it. r²SCAN at 500 eV (PAW, Γ point, dipole correction) then relaxed it for up to 12 steps, towards 0.12 eV/Å. Atoms tagged 0 stayed where the potentials put them, and those tagged 2 moved as one body. The undoped stacks' and crystalline oxides' values were calculated beforehand in the DFT code, with the same PAW files. A threshold shift is the vacuum step of a blank, which is the same stack with a layer of HfO₂, less this stack's. In trials with P alone, no chain of bonds joined the silica to the hafnia in 3 of 16 cells. The shift of such a cell is that of two separate faces with the oxide between them, and not of a bonded gate stack.", "check_against_measurements": "This method missed its check: for six elements, differences between mean shifts were 0.32 V off, where 0.25 was allowed and predicting no change gives 0.44. That supports a large change's direction, and not its size. The other quantities are unchecked. No measured shift was compared for P. No measured shift was compared for W.", "limits": "There is no silicon channel, gate metal or fixed charge, and the layer was put at the interface by hand. The potentials have no explicit long-range electrostatics. PET-MAD's energies favour large dipoles more than r²SCAN's do, so it probably exaggerates differences between layers. The slab's free faces can set its gap. The melt's height is fixed by an assumed volume for each oxide, which the added thickness mostly repeats.", "note": "This is one small glass. Its step scatters from glass to glass by 0.6 to 1.2 V, depending on the layer, so only the mean of many is a prediction. A state's shares are as the DFT code divides it among the atoms, and another division would give other shares.", "zero_of_the_shifts": "The blank only adds HfO₂ to HfO₂, which should shift nothing, yet its vacuum step lies 0.26 ± 0.05 V from that of the stack with no layer, for an unknown cause. So the zero of these shifts is unsure by about that much, and those from the blank were mostly more negative than the measured ones.", "threshold_shift_of_all_cells_V": {"mean": -0.335, "standard_error": 0.097, "cells": 124, "mean_from_the_stack_with_no_layer": -0.058}, "r2SCAN": {"vacuum_step_hafnia_less_silica_eV": -1.109, "slab_gap_eV": 2.191, "highest_filled_state_shares": {"O": 0.95, "Si": 0.0, "Hf": 0.01, "P": 0.03, "W": 0.0}, "lowest_empty_state_shares": {"O": 0.39, "Si": 0.0, "Hf": 0.03, "P": 0.01, "W": 0.57}, "threshold_shift_V": -0.721, "largest_force_left_eV_per_angstrom": 0.081, "dopants": {"P": {"effective_coordination_number": 3.86, "oxygen_bond_angstrom": 1.539, "share_of_its_oxygens_on_Si": 0.19, "share_of_its_oxygens_on_Hf": 0.38}, "W": {"effective_coordination_number": 4.38, "oxygen_bond_angstrom": 1.834, "share_of_its_oxygens_on_Si": 0.26, "share_of_its_oxygens_on_Hf": 0.37}}, "Si_O_Si_bridges": 44, "oxygens_on_one_Si": 8, "O_O_bonds": 0}, "structure_from_the_learned_potentials": {"cell_angstrom": [10.5, 10.5, 31.0], "elements": "O O Si O O Si O O O O Si Si O Si O O Si Si Si O Si O O O Si Si O O O O Si Si O O O O Si O O O O O Si O Si Si O Si O O O O Si O O O O O O O O Si O Si Si Si O O Si O O O O O Hf O O O O O O Hf Hf Hf Hf O Hf Hf O O O O O O O Hf O Hf O O O O O O Hf O Hf Hf O O Hf O Hf O O O O O Hf Hf Hf O O Hf O O O Hf O O O Hf Hf O O Hf O O O O Hf Hf O O O P W O O O W O O O O W O O O O O O O W P O P O O P O O O O", "tags": "100111001101111001110010100101000110100000010100001100010110011111110101211221212111122111112222212112211222112221221111111122221112212212112222111111111111111111111111111111", "positions_angstrom": [[10.034, 4.231, 15.34], [4.109, 6.675, 7.623], [1.584, 4.051, 8.146], [8.19, 7.698, 14.423], [9.586, 3.598, 12.608], [2.002, 3.128, 10.776], [2.352, 7.379, 5.869], [8.678, 5.124, 7.763], [3.142, 2.195, 10.111], [8.931, 3.515, 9.903], [1.629, 8.667, 6.59], [9.019, 3.863, 14.093], [9.086, 9.726, 12.384], [1.578, 8.973, 9.721], [4.69, 1.707, 12.496], [1.655, 8.47, 8.216], [7.398, 9.168, 8.679], [2.677, 8.685, 12.327], [7.937, 10.487, 11.535], [5.002, 6.0, 14.27], [3.836, 0.393, 6.448], [2.869, 3.189, 7.678], [3.375, 7.516, 13.165], [0.127, 3.354, 7.982], [4.805, 6.864, 12.876], [7.943, 5.652, 6.399], [7.91, 9.407, 5.579], [0.104, 8.808, 10.375], [6.96, 10.434, 7.759], [2.629, 8.274, 10.746], [5.672, 6.67, 8.042], [6.789, 10.482, 6.138], [5.194, 10.15, 5.898], [2.01, 0.024, 9.695], [3.702, 9.906, 12.626], [5.534, 3.272, 6.804], [10.239, 8.687, 11.958], [0.074, 8.82, 6.102], [6.182, 8.06, 8.738], [6.534, 6.389, 6.711], [7.602, 4.289, 5.526], [2.514, 9.981, 6.196], [3.943, 3.288, 6.448], [4.683, 0.101, 10.368], [9.007, 8.393, 6.305], [4.926, 0.235, 11.961], [3.984, 0.674, 8.053], [2.973, 6.073, 6.617], [8.116, 2.613, 7.429], [3.692, 1.853, 5.694], [0.592, 2.353, 11.013], [1.734, 4.339, 9.743], [9.042, 3.619, 8.277], [3.614, 4.779, 5.794], [7.008, 1.477, 5.494], [7.258, 5.767, 11.365], [8.846, 6.849, 5.752], [4.694, 6.176, 11.411], [4.615, 4.502, 16.207], [8.65, 8.45, 7.903], [5.913, 5.393, 9.01], [3.448, 0.737, 9.54], [8.501, 1.493, 11.384], [9.516, 2.74, 11.215], [4.37, 3.248, 12.33], [5.886, 5.29, 10.681], [9.493, 7.219, 12.143], [5.422, 3.807, 11.215], [7.038, 2.917, 6.263], [7.801, 9.712, 10.121], [1.665, 5.462, 7.368], [4.61, 3.695, 13.885], [0.424, 5.965, 25.5], [6.252, 2.428, 16.014], [2.64, 4.221, 21.371], [8.064, 7.706, 23.491], [5.344, 0.711, 23.686], [8.943, 7.778, 19.642], [8.109, 2.454, 25.446], [4.219, 4.349, 19.871], [0.419, 2.465, 25.505], [5.069, 9.422, 20.168], [10.437, 6.192, 19.983], [7.692, 7.114, 18.149], [5.096, 6.104, 20.163], [0.417, 9.468, 25.506], [6.816, 4.206, 25.073], [7.79, 7.802, 21.405], [1.327, 9.777, 21.391], [1.425, 2.724, 21.968], [6.823, 5.822, 21.163], [6.619, 9.395, 21.657], [8.064, 4.203, 23.488], [8.109, 9.451, 25.452], [5.344, 4.211, 23.683], [1.566, 7.716, 25.077], [0.094, 0.713, 23.689], [2.398, 7.905, 21.343], [2.814, 7.722, 23.49], [3.878, 9.423, 21.828], [0.906, 7.936, 19.884], [8.064, 0.702, 23.493], [5.344, 7.714, 23.685], [9.006, 2.345, 21.957], [4.972, 2.404, 19.942], [0.092, 7.715, 23.69], [4.228, 2.461, 23.972], [6.815, 7.706, 25.076], [0.525, 1.429, 19.862], [0.729, 5.618, 17.978], [1.564, 0.716, 25.08], [8.114, 5.95, 25.446], [9.48, 2.46, 23.975], [6.688, 2.851, 21.126], [5.668, 2.459, 25.5], [2.86, 9.467, 25.451], [3.964, 2.439, 21.765], [5.98, 0.703, 20.098], [8.214, 4.106, 21.403], [10.245, 9.773, 20.015], [2.242, 1.051, 21.525], [1.517, 5.919, 21.244], [6.45, 3.213, 18.624], [7.577, 0.852, 21.394], [2.815, 4.214, 23.487], [2.865, 5.966, 25.441], [2.862, 2.469, 25.449], [9.482, 5.96, 23.974], [4.314, 1.92, 18.005], [6.372, 7.846, 19.633], [1.83, 3.515, 19.501], [9.478, 9.462, 23.978], [6.813, 0.706, 25.078], [9.256, 9.266, 21.816], [5.671, 5.959, 25.497], [4.232, 5.962, 23.969], [9.285, 6.04, 21.731], [0.094, 4.21, 23.689], [8.6, 0.364, 19.871], [10.049, 9.825, 17.922], [1.569, 4.213, 25.075], [4.227, 9.463, 23.976], [5.666, 9.459, 25.504], [2.815, 0.72, 23.494], [2.247, 0.421, 17.505], [7.485, 1.649, 15.552], [6.201, 4.085, 17.142], [3.391, 0.749, 19.844], [8.771, 5.359, 18.753], [10.066, 3.906, 20.312], [7.911, 6.775, 13.024], [6.223, 7.661, 12.844], [7.804, 4.395, 16.545], [2.801, 3.633, 12.087], [4.01, 5.96, 21.879], [8.909, 10.036, 16.57], [6.484, 10.4, 12.243], [9.137, 6.542, 16.654], [1.127, 8.895, 12.78], [7.266, 0.222, 15.154], [9.876, 9.651, 15.243], [8.547, 1.477, 16.705], [7.666, 8.767, 17.056], [9.839, 4.953, 17.119], [4.044, 4.844, 14.783], [10.283, 3.146, 18.017], [0.423, 2.916, 19.423], [2.614, 5.093, 14.789], [3.798, 7.675, 19.922], [3.534, 0.586, 18.178], [6.065, 5.783, 18.051], [4.51, 9.881, 18.204], [8.025, 5.14, 13.89], [8.154, 2.513, 14.429]]}, "structure_after_r2SCAN": {"cell_angstrom": [10.5, 10.5, 31.0], "elements": "O O Si O O Si O O O O Si Si O Si O O Si Si Si O Si O O O Si Si O O O O Si Si O O O O Si O O O O O Si O Si Si O Si O O O O Si O O O O O O O O Si O Si Si Si O O Si O O O O O Hf O O O O O O Hf Hf Hf Hf O Hf Hf O O O O O O O Hf O Hf O O O O O O Hf O Hf Hf O O Hf O Hf O O O O O Hf Hf Hf O O Hf O O O Hf O O O Hf Hf O O Hf O O O O Hf Hf O O O P W O O O W O O O O W O O O O O O O W P O P O O P O O O O", "tags": "100111001101111001110010100101000110100000010100001100010110011111110101211221212111122111112222212112211222112221221111111122221112212212112222111111111111111111111111111111", "positions_angstrom": [[10.206, 4.215, 15.231], [4.109, 6.675, 7.623], [1.584, 4.051, 8.146], [8.01, 7.629, 14.428], [9.664, 3.641, 12.535], [2.029, 3.105, 10.763], [2.352, 7.379, 5.869], [8.678, 5.124, 7.763], [3.151, 2.159, 10.089], [8.932, 3.508, 9.893], [1.629, 8.667, 6.59], [9.134, 3.857, 14.038], [9.12, 9.722, 12.373], [1.583, 8.922, 9.737], [4.574, 1.589, 12.482], [1.655, 8.47, 8.216], [7.398, 9.168, 8.679], [2.692, 8.552, 12.315], [7.966, 10.488, 11.532], [5.1, 5.942, 14.254], [3.836, 0.393, 6.448], [2.869, 3.189, 7.678], [3.34, 7.344, 13.136], [0.127, 3.354, 7.982], [4.799, 6.754, 12.845], [7.943, 5.652, 6.399], [7.91, 9.407, 5.579], [0.106, 8.745, 10.381], [6.96, 10.434, 7.759], [2.629, 8.168, 10.726], [5.672, 6.67, 8.042], [6.789, 10.482, 6.138], [5.194, 10.15, 5.898], [2.032, -0.032, 9.746], [3.775, 9.72, 12.605], [5.534, 3.272, 6.804], [10.239, 8.643, 11.965], [0.074, 8.82, 6.102], [6.182, 8.06, 8.738], [6.534, 6.389, 6.711], [7.602, 4.289, 5.526], [2.514, 9.981, 6.196], [3.943, 3.288, 6.448], [4.698, 0.036, 10.354], [9.007, 8.393, 6.305], [4.937, 0.139, 11.952], [3.984, 0.674, 8.053], [2.973, 6.073, 6.617], [8.116, 2.613, 7.429], [3.692, 1.853, 5.694], [0.617, 2.323, 10.969], [1.761, 4.328, 9.741], [9.042, 3.619, 8.277], [3.614, 4.779, 5.794], [7.008, 1.477, 5.494], [7.241, 5.628, 11.388], [8.846, 6.849, 5.752], [4.667, 5.984, 11.424], [4.878, 4.311, 16.122], [8.65, 8.45, 7.903], [5.913, 5.393, 9.01], [3.461, 0.691, 9.548], [8.537, 1.491, 11.381], [9.551, 2.733, 11.185], [4.401, 3.148, 12.261], [5.879, 5.166, 10.662], [9.443, 7.203, 12.182], [5.444, 3.643, 11.1], [7.038, 2.917, 6.263], [7.823, 9.707, 10.118], [1.665, 5.462, 7.368], [4.8, 3.645, 13.766], [0.568, 5.876, 25.409], [6.545, 2.214, 16.012], [2.799, 4.132, 21.279], [8.209, 7.618, 23.4], [5.488, 0.622, 23.596], [9.104, 7.687, 19.554], [8.253, 2.366, 25.355], [4.4, 4.246, 19.794], [0.563, 2.377, 25.414], [5.233, 9.33, 20.053], [10.6, 6.105, 19.898], [7.854, 7.006, 18.057], [5.254, 6.009, 20.054], [0.561, 9.379, 25.416], [6.961, 4.117, 24.982], [7.946, 7.696, 21.313], [1.477, 9.7, 21.29], [1.588, 2.627, 21.864], [6.972, 5.723, 21.058], [6.762, 9.275, 21.558], [8.209, 4.115, 23.397], [8.253, 9.363, 25.361], [5.488, 4.122, 23.592], [1.711, 7.628, 24.987], [0.238, 0.624, 23.598], [2.566, 7.813, 21.248], [2.959, 7.634, 23.4], [4.02, 9.36, 21.713], [1.072, 7.84, 19.81], [8.209, 0.614, 23.402], [5.488, 7.625, 23.594], [9.178, 2.244, 21.86], [5.183, 2.323, 19.91], [0.236, 7.627, 23.6], [4.373, 2.373, 23.881], [6.959, 7.618, 24.985], [0.684, 1.359, 19.718], [0.904, 5.594, 17.871], [1.709, 0.627, 24.99], [8.258, 5.862, 25.355], [9.624, 2.372, 23.884], [6.84, 2.733, 21.131], [5.812, 2.37, 25.409], [3.004, 9.379, 25.36], [4.117, 2.349, 21.691], [6.154, 0.602, 20.039], [8.371, 3.996, 21.32], [10.405, 9.68, 19.919], [2.414, 0.959, 21.422], [1.673, 5.824, 21.162], [6.747, 3.1, 18.653], [7.764, 0.724, 21.306], [2.96, 4.125, 23.396], [3.009, 5.877, 25.35], [3.006, 2.38, 25.358], [9.626, 5.871, 23.883], [4.604, 1.898, 17.927], [6.52, 7.737, 19.525], [1.989, 3.463, 19.415], [9.622, 9.374, 23.887], [6.958, 0.617, 24.987], [9.388, 9.201, 21.722], [5.816, 5.871, 25.406], [4.376, 5.874, 23.878], [9.434, 5.945, 21.643], [0.238, 4.122, 23.598], [8.763, 0.264, 19.751], [10.307, 9.676, 17.821], [1.714, 4.125, 24.985], [4.372, 9.374, 23.885], [5.811, 9.37, 25.413], [2.959, 0.631, 23.403], [2.513, 0.493, 17.314], [7.797, 1.512, 15.475], [6.428, 3.872, 17.12], [3.558, 0.728, 19.71], [8.962, 5.29, 18.668], [10.215, 3.815, 20.212], [7.858, 6.705, 13.012], [6.18, 7.602, 12.709], [8.021, 4.217, 16.513], [2.841, 3.597, 12.07], [4.166, 5.89, 21.776], [9.158, 9.861, 16.47], [6.514, 10.411, 12.238], [9.249, 6.456, 16.534], [1.145, 8.804, 12.764], [7.588, 0.096, 15.033], [10.067, 9.288, 15.165], [8.91, 1.333, 16.566], [7.854, 8.711, 17.041], [10.019, 4.9, 17.024], [4.23, 4.71, 14.754], [10.469, 3.111, 17.906], [0.588, 2.849, 19.318], [2.795, 4.905, 14.829], [3.953, 7.588, 19.822], [3.766, 0.586, 18.053], [6.271, 5.616, 17.956], [4.695, 9.845, 18.101], [8.069, 5.081, 13.898], [8.367, 2.443, 14.361]]}, "run_times": ["melt and quench of 2 cells with the learned potential PET-MAD, 64 runs (174 atoms): 2,220 to 6,675 s each on 4 vCPUs (AMD EPYC, Intel Xeon).", "r²SCAN relaxation, 128 runs (174 atoms): 137 to 687 s each on 16 vCPUs (AMD EPYC, Intel Xeon).", "HSE06 single point, 4 runs (174 atoms): 412 to 804 s each on 16 vCPUs (AMD EPYC, Intel Xeon)."]}